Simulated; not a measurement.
{"formula": "Sr3Cu2Ga4", "space_group": "C2/m", "property": "surface energy and work function", "of": {"face": "(2 0 -1)", "termination": "half a plane of Sr, with Cu at 0.29 Å beneath it as cut"}, "method": {"name": "r²SCAN on a slab", "program": "dft", "known_error": "In our r²SCAN tests on four faces of Fe and Ni, work functions were 0.25 to 1.0 eV too low, and Fe's mean surface energy matched measurement; other magnets' are untested."}, "notes": ["The slab was started in the crystal's magnetic order, and no other was tried at the face.", "The surface stress is rough: in our test on one face of a metal, it went from 0.8 to 1.9 N/m with the mesh and the thickness.", "The cut leaves half of one plane on each side, and a face that ends in a whole plane can have very different values.", "The cut breaks 14.3 Sr–Cu (3.34 to 3.36 Å), 14.3 Sr–Ga (3.35 to 3.40 Å) and 4.8 Cu–Ga (2.49 Å) bonds per nm², for the two new faces together.", "The slab is bare and stoichiometric. A learned potential (PET-OMat) chose its cut and starting positions, from which r²SCAN relaxed it. A reconstruction may have been missed, and no other thickness was tried."], "caution": "The crystal's structure or ground state is in some doubt; see the notes after the results.", "values": {"surface_energy_J_per_m2": 0.88, "work_function_eV": 3.05, "tensile_surface_stress_averaged_over_directions_N_per_m": -0.2, "outer_atoms_move_out_from_slab_middle_A": {"Sr": -0.2}}, "structure": {"cell": {"a": 11.779, "b": 4.293, "c": 8.832, "beta": 99.16}, "sites": [["Sr", "2a", 0, 0, 0], ["Sr", "4i", 0.3307, 0, 0.3341], ["Cu", "4i", 0.3888, 0, 0.7225], ["Ga", "4i", 0.0557, 0, 0.3875], ["Ga", "4i", 0.2787, 0, 0.9413]], "relaxed_in": "r²SCAN", "starting_structure": "a calculated one from the Alexandria database", "slab": {"atoms": 36, "thickness_A": 10.5, "surface_cell": {"a": 4.29, "b": 19.61, "gamma": 90.0}}}, "ground_state": {"method": "r²SCAN", "program": "dft", "energy_above_hull_meV_per_atom": 51, "magnetic_order": "antiferromagnetic"}, "notes_on_the_results": {"notes": ["Another cut of this face gives 0.89 J/m², as the mean of its two sides.", "The remaining notes are on the crystal's structure and ground state.", "Only some starts reach its moments, and DFT often gives such a metal moments that the real one lacks, so this one's may not be real."]}, "run_times": {"this_property": ["The learned potential PET-OMat, first guess at the structure, which DFT may not use (9 atoms): 13 s on 4 vCPUs (AMD EPYC).", "The learned potential PET-OMat, screening and relaxations of candidate slabs, 3 runs (at most 96 atoms): from 43 s (1 face) to 5.4 min (15 faces) on 16 vCPUs (AMD EPYC), summing to 6.9 min.", "r²SCAN relaxation in a fixed cell, 7 runs (spin-polarised, cell with vacuum): from 2.6 min (18 atoms, 81 k-points, 4 steps) to 13 min (36 atoms, 18 k-points, 9 steps) on 16 vCPUs (Intel Xeon), summing to 40 min.", "r²SCAN single point, 12 runs: from 63 s (9 atoms, 1,092 k-points) to 16 min (36 atoms, 39 k-points, spin-polarised, cell with vacuum) on 16 vCPUs, summing to 76 min.", "Together these used 33 vCPU-hours.", "These runs were for 6 cuts of its faces together."]}}